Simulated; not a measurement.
{"subject": "A step of wet etching: the Si–Si bond of Si(OH)₃–Si(SiH₃)₂GeH₃, attacked in water by HF₂⁻, with 3 further water molecules", "context": "The cluster is a free molecule that stands for one site of SiGe, with no lattice to hold it. The etchant is met in buffered and dilute HF. Clusters and etchants are crossed systematically, so this needn't be a workable etch, and one step's rate isn't a film's etch rate.", "cluster_smiles": "O[Si:1](O)(O)[Si:2]([SiH3])([SiH3])[GeH3]", "etchant_smiles": "[F-:3].F", "numbered_atoms": "1 is the centre, 2 leaves it, and 3 or an atom like it attacks. Protons on N, O, S and halogens are free to move, so the names are of the starting forms.", "total_charge": -1, "method": {"search": "A learned potential (OrbMol-v2), with a correction for the solvent that we fitted to DFT, searched at random for the complexes, intermediates and saddles, with protons passing directly or by way of the other molecules. It kept only paths on which the named etchant breaks the named bond, though a water may bind the centre too, and which leave the cluster's other bonds whole. So an attack by another of the molecules, on another bond or on a capping group may be faster. Most of that search ran on a quicker network that we taught to copy the potential, which then refined the lowest. All structures are closed shells, so no path by way of radicals, or of the solid's own electrons and holes, was searched.", "structures_and_vibrations": "B3LYP-D4 in PySCF, in a C-PCM continuum of water with SMD's radii (but at least 2 Å for metals), then converged the lowest candidates, followed each saddle downhill to both its ends by relaxations in short steps, and gave the vibrations, by differences of its forces. Its basis is def2-SVP on H to F, and def2-TZVP on heavier atoms without the main groups' f functions, with diffuse functions on N, chalcogens and halogens. Every structure, vibration and energy here is from DFT or beyond. ", "energies": "Final energies are single points by PySCF, in the def2-TZVPD basis with density fitting, in SMD's continuum of water at 25 °C, with SMD18's radii for Br and I and at least 2 Å for each metal. Elements past Kr have def2's scalar-relativistic core potentials, and there is no other relativity, no spin–orbit coupling and no counterpoise correction. The second continuum is C-PCM, with 1.2 times the van der Waals radii (1.32 Å for H, and at least 2.4 Å for metals) and no surface tensions. The values in a vacuum are on the same structures. There most ions with two or more negative charges don't bind their last electrons, which only the basis holds in. CCSD(T) is a composite estimate of its basis limit in a vacuum, with ωB97M-V's solvation energy added: Hartree–Fock in quadruple zeta, MP2's correlation extrapolated from triple and quadruple zeta (both by PySCF), and Psi4's DLPNO-CCSD(T) less its local MP2 in triple zeta, with its normal cut-offs, but for a tight one on pairs and looser ones on triples. The bases are jun-cc-pV(n+d)Z for H, B to F and Al to Cl, cc-pwCVnZ for the d block, and aug-cc-pwCVnZ less its highest diffuse shell for the heavier p block, with core potentials from Cu on. The d block's outer cores and the heavier p block's d shells are correlated, and other cores are frozen. On 14 small reactions of ours, the local approximation was 0.014 eV (0.6% of their mean size) from canonical CCSD(T) on average, and at most 0.04 eV (3%), and bound every complex a little too weakly.", "charges_and_bond_orders": "Charges, Wiberg's bond orders (both in intrinsic atomic orbitals) and frontier levels are ωB97M-V's in SMD. Atoms are numbered by their lines in that point's own structure, and angles are in degrees.", "free_energies": "A free energy adds to each method's energy the zero-point and thermal terms of a rigid rotor and harmonic oscillator, with Grimme's free-rotor entropy for soft modes, at 1 mol/L. Each state is the lowest arrangement that was found for it, with no symmetry number or entropy of conformers, so values are for one bond. Changes of conformer and of hydrogen bonds, the moves of protons away from an intermediate's centre or within the reactants' and products' complexes, and a metal's uptake of water are all taken to be fast.", "barriers_and_rates": "The barrier is the largest rise in free energy along the path, from the separate reactants, their complex, or any intermediate that is reached before that rise's top. B3LYP-D4, with estimated thermal terms, judges which minima off the path are so reached. But where such a minimum seemed deep enough to raise the barrier, and its way in lay within about 30 kJ/mol of that top, ωB97M-V at 25 °C settles it for all methods. Every method's barrier is along the path that is lowest by ωB97M-V, which needn't be its own lowest. Rates are Eyring's, with no tunnelling or recrossing. The continuum is that of pure water at 25 °C at every temperature, which is a rough stand-in for a hot or concentrated bath, and its own entropy is counted in the energy. Bringing molecules together costs a gas's entropy here, so a barrier from the separate reactants probably grows too fast with temperature, by roughly 15 kJ/mol in 100 K, and these rates give no reliable activation energy."}, "known_errors": "These calculations missed their check against measurements, in every method. On 31 measured rates of molecules in water, ωB97M-V's barriers are 13 kJ/mol (17%) off on average, which is over a hundredfold in rate. It orders 49 of 53 clearly different pairs of molecules' rates rightly, but its differences are about as far off as the measured ones are large. Against 19 etch rates of Si, Ge and their compounds, each taken as one site's barrier, it's 27 kJ/mol (30%) off, and orders only 16 of 21 clear pairs rightly, so it doesn't predict selectivities. Its 22 activation energies are 30 kJ/mol (51%) too low on average. No molecule tested an oxidation, fluoride's attack on Si, or any bond of Si or Ge but Si–O, and nothing tested HfO₂, ZrO₂, a low-k film or any III–V compound but AlN. For Si–Si and Si–H bonds, ωB97M-V's barriers are 4 kJ/mol (5%) off on average against five etch rates of silicon, in baths with no oxidant. In our own tests, three new searches in place of the one, with an earlier and less thorough way of following them up, moved 102 barriers by 4 kJ/mol (6%) on average, 13 of them by over 10, and by at most 26. Converging and vibrating the structures again in a triple-zeta basis on every atom moved 21 smaller cases' barriers by 1.2 kJ/mol (1.4%) on average, and by at most 4. The forces leave out the grid's response. Adding it, on a finer grid, moved 34 structures' free energies by 0.3 kJ/mol on average (0.4% of a typical barrier), and by at most 3.", "separate_reactants": {"about": "The zero of every level is the cluster alone at 1 mol/L, and the etchant together with its waters at 1 mol/L, each in the continuum. The etchant's waters are arranged as in a further search, for forms with fewer hydrogen bonds, whose softer vibrations lower the free energy. ", "cluster": {"centre": "Si2", "centre's_charge": 1.59, "centre's_neighbours": [{"atoms": "Si2–Si5", "group": "Si(Ge)(Si)(Si), which leaves", "length_ang": 2.332, "bond_order": 0.88, "charge": -0.25}, {"atoms": "Si2–O1", "group": "OH", "length_ang": 1.649, "bond_order": 0.74, "charge": -0.91, "hydrogen_bonds_accepted": 0, "angle_from_the_leaving_atom": 113}, {"atoms": "Si2–O3", "group": "OH", "length_ang": 1.649, "bond_order": 0.74, "charge": -0.91, "hydrogen_bonds_accepted": 0, "angle_from_the_leaving_atom": 114}, {"atoms": "Si2–O4", "group": "OH", "length_ang": 1.649, "bond_order": 0.76, "charge": -0.91, "hydrogen_bonds_accepted": 0, "angle_from_the_leaving_atom": 106}], "highest_filled_eV": -9.617, "lowest_empty_eV": 0.72}, "etchant_with_its_waters": {"molecules": "HF₂⁻ + 3 H₂O", "highest_filled_eV": -11.33, "imaginary_modes_counted_as_real_per_cm": ["52i"]}}, "mechanism": "associative: the centre takes a new group, and the bond breaks afterwards", "lowest_path_found": [{"point": "the reactants' complex", "molecules": "GeSi₄H₁₂O₃ + HF₂⁻ + 3 H₂O", "free_energy_at_25_C_kJ_per_mol": {"ωB97M-V": 15.6, "PBE0-D3(BJ)": 7.7, "r²SCAN-D4": 3.4, "LC-ωPBE-D3(BJ)": 17.6, "ωB97M-V in C-PCM": 10.3}, "energy_without_thermal_terms_by_ωB97M-V_kJ_per_mol": -61.9, "centre": "Si2", "centre's_charge": 1.6, "centre's_neighbours": [{"atoms": "Si2–Si5", "group": "Si(Ge)(Si)(Si), which leaves", "length_ang": 2.347, "bond_order": 0.84, "charge": -0.28}, {"atoms": "Si2–O1", "group": "OH", "length_ang": 1.639, "bond_order": 0.77, "charge": -0.93, "hydrogen_bonds_accepted": 0, "angle_from_the_leaving_atom": 111}, {"atoms": "Si2–O3", "group": "OH", "length_ang": 1.636, "bond_order": 0.78, "charge": -0.93, "hydrogen_bonds_accepted": 0, "angle_from_the_leaving_atom": 112}, {"atoms": "Si2–O4", "group": "OH", "length_ang": 1.653, "bond_order": 0.72, "charge": -0.92, "hydrogen_bonds_accepted": 1, "angle_from_the_leaving_atom": 110}]}, {"point": "saddle 1", "what": "Between the two ends of its descents, Si2–F9 forms and H26 moves from O13 to F10.", "unstable_mode_per_cm": "92i", "that_mode_mostly_changes": ["Si2–F9"], "free_energy_at_25_C_kJ_per_mol": {"ωB97M-V": 44.0, "PBE0-D3(BJ)": 50.8, "r²SCAN-D4": 39.7, "LC-ωPBE-D3(BJ)": 55.1, "ωB97M-V in C-PCM": 42.7}, "energy_without_thermal_terms_by_ωB97M-V_kJ_per_mol": -34.8, "centre": "Si2", "centre's_charge": 1.58, "centre's_neighbours": [{"atoms": "Si2–Si5", "group": "Si(Ge)(Si)(Si), which leaves", "length_ang": 2.336, "bond_order": 0.85, "charge": -0.21}, {"atoms": "Si2–O1", "group": "OH", "length_ang": 1.699, "bond_order": 0.66, "charge": -0.94, "hydrogen_bonds_accepted": 0, "angle_from_the_leaving_atom": 97}, {"atoms": "Si2–O3", "group": "OH", "length_ang": 1.667, "bond_order": 0.73, "charge": -0.92, "hydrogen_bonds_accepted": 0, "angle_from_the_leaving_atom": 120}, {"atoms": "Si2–O4", "group": "OH", "length_ang": 1.672, "bond_order": 0.71, "charge": -0.92, "hydrogen_bonds_accepted": 0, "angle_from_the_leaving_atom": 120}, {"atoms": "Si2–F9", "group": "F", "length_ang": 2.129, "bond_order": 0.23, "charge": -0.64, "hydrogen_bonds_accepted": 2, "angle_from_the_leaving_atom": 80}], "other_changing_bonds": [{"atoms": "F10–H26", "length_ang": 1.033, "bond_order": 0.53}, {"atoms": "O13–H26", "length_ang": 1.371, "bond_order": 0.29}]}, {"point": "intermediate 1", "what": "an adduct", "molecules": "GeSi₄H₁₂O₃F⁻ + HF + 3 H₂O", "free_energy_at_25_C_kJ_per_mol": {"ωB97M-V": 32.8, "PBE0-D3(BJ)": 35.4, "r²SCAN-D4": 25.7, "LC-ωPBE-D3(BJ)": 40.0, "ωB97M-V in C-PCM": 27.4}, "energy_without_thermal_terms_by_ωB97M-V_kJ_per_mol": -50.3, "centre": "Si2", "centre's_charge": 1.61, "centre's_neighbours": [{"atoms": "Si2–Si5", "group": "Si(Ge)(Si)(Si), which leaves", "length_ang": 2.359, "bond_order": 0.82, "charge": -0.24}, {"atoms": "Si2–O1", "group": "OH", "length_ang": 1.685, "bond_order": 0.69, "charge": -0.88, "hydrogen_bonds_accepted": 1, "angle_from_the_leaving_atom": 120}, {"atoms": "Si2–O3", "group": "OH", "length_ang": 1.792, "bond_order": 0.51, "charge": -0.82, "hydrogen_bonds_accepted": 1, "angle_from_the_leaving_atom": 94}, {"atoms": "Si2–O4", "group": "OH", "length_ang": 1.697, "bond_order": 0.67, "charge": -0.88, "hydrogen_bonds_accepted": 1, "angle_from_the_leaving_atom": 121}, {"atoms": "Si2–F9", "group": "F", "length_ang": 1.767, "bond_order": 0.45, "charge": -0.66, "hydrogen_bonds_accepted": 0, "angle_from_the_leaving_atom": 88}], "imaginary_modes_counted_as_real_per_cm": ["20i"]}, {"point": "saddle 2", "what": "Between the two ends of its descents, Si2–Si5 breaks.", "unstable_mode_per_cm": "93i", "that_mode_mostly_changes": ["Si2–Si5"], "free_energy_at_25_C_kJ_per_mol": {"ωB97M-V": 40.2, "PBE0-D3(BJ)": 38.3, "r²SCAN-D4": 29.3, "LC-ωPBE-D3(BJ)": 59.1, "ωB97M-V in C-PCM": 34.0}, "energy_without_thermal_terms_by_ωB97M-V_kJ_per_mol": -41.9, "centre": "Si2", "centre's_charge": 1.78, "centre's_neighbours": [{"atoms": "Si2–Si5", "group": "Si(Ge)(Si)(Si), which leaves", "length_ang": 2.774, "bond_order": 0.48, "charge": -0.42}, {"atoms": "Si2–O1", "group": "OH", "length_ang": 1.663, "bond_order": 0.71, "charge": -0.89, "hydrogen_bonds_accepted": 1, "angle_from_the_leaving_atom": 92}, {"atoms": "Si2–O3", "group": "OH", "length_ang": 1.683, "bond_order": 0.68, "charge": -0.87, "hydrogen_bonds_accepted": 1, "angle_from_the_leaving_atom": 87}, {"atoms": "Si2–O4", "group": "OH", "length_ang": 1.668, "bond_order": 0.73, "charge": -0.9, "hydrogen_bonds_accepted": 0, "angle_from_the_leaving_atom": 88}, {"atoms": "Si2–F9", "group": "F", "length_ang": 1.675, "bond_order": 0.51, "charge": -0.64, "hydrogen_bonds_accepted": 0, "angle_from_the_leaving_atom": 176}]}, {"point": "intermediate 2", "what": "an intermediate with the bond broken and a new group on the centre", "molecules": "SiH₃O₃F + GeSi₃H₉⁻ + HF + 3 H₂O", "free_energy_at_25_C_kJ_per_mol": {"ωB97M-V": 11.5, "PBE0-D3(BJ)": 10.5, "r²SCAN-D4": -1.2, "LC-ωPBE-D3(BJ)": 38.7, "ωB97M-V in C-PCM": 0.6}, "energy_without_thermal_terms_by_ωB97M-V_kJ_per_mol": -67.7, "centre": "Si2", "centre's_charge": 1.99, "centre's_neighbours": [{"atoms": "Si2–Si5", "group": "Si(Ge)(Si)(Si), which leaves", "length_ang": 4.169, "bond_order": 0, "charge": -0.51}, {"atoms": "Si2–O1", "group": "OH", "length_ang": 1.623, "bond_order": 0.78, "charge": -0.93, "hydrogen_bonds_accepted": 0, "angle_from_the_leaving_atom": 149}, {"atoms": "Si2–O3", "group": "OH", "length_ang": 1.615, "bond_order": 0.8, "charge": -0.94, "hydrogen_bonds_accepted": 0, "angle_from_the_leaving_atom": 69}, {"atoms": "Si2–O4", "group": "OH", "length_ang": 1.635, "bond_order": 0.74, "charge": -0.9, "hydrogen_bonds_accepted": 1, "angle_from_the_leaving_atom": 48}, {"atoms": "Si2–F9", "group": "F", "length_ang": 1.608, "bond_order": 0.62, "charge": -0.59, "hydrogen_bonds_accepted": 0, "angle_from_the_leaving_atom": 103}]}, {"point": "saddle 3", "what": "Between the two ends of its descents, H32 moves from O13 to Si5.", "unstable_mode_per_cm": "853i", "that_mode_mostly_changes": ["O13–H32", "Si5–H32"], "free_energy_at_25_C_kJ_per_mol": {"ωB97M-V": 24.8, "PBE0-D3(BJ)": 20.4, "r²SCAN-D4": 1.7, "LC-ωPBE-D3(BJ)": 45.1, "ωB97M-V in C-PCM": 18.7}, "energy_without_thermal_terms_by_ωB97M-V_kJ_per_mol": -51.8, "centre": "Si2", "centre's_charge": 1.99, "centre's_neighbours": [{"atoms": "Si2–Si5", "group": "Si(Ge)(Si)(Si), which leaves", "length_ang": 4.696, "bond_order": 0, "charge": -0.33}, {"atoms": "Si2–O1", "group": "OH", "length_ang": 1.615, "bond_order": 0.8, "charge": -0.94, "hydrogen_bonds_accepted": 0, "angle_from_the_leaving_atom": 136}, {"atoms": "Si2–O3", "group": "OH", "length_ang": 1.611, "bond_order": 0.81, "charge": -0.94, "hydrogen_bonds_accepted": 0, "angle_from_the_leaving_atom": 58}, {"atoms": "Si2–O4", "group": "OH", "length_ang": 1.642, "bond_order": 0.72, "charge": -0.88, "hydrogen_bonds_accepted": 1, "angle_from_the_leaving_atom": 57}, {"atoms": "Si2–F9", "group": "F", "length_ang": 1.61, "bond_order": 0.62, "charge": -0.59, "hydrogen_bonds_accepted": 0, "angle_from_the_leaving_atom": 116}], "other_changing_bonds": [{"atoms": "Si5–H32", "length_ang": 1.874, "bond_order": 0.49}, {"atoms": "O13–H32", "length_ang": 1.218, "bond_order": 0.42}]}, {"point": "the products' complex", "molecules": "SiH₃O₃F + GeSi₃H₁₀ + F⁻ + 3 H₂O", "free_energy_at_25_C_kJ_per_mol": {"ωB97M-V": -89.8, "PBE0-D3(BJ)": -70.5, "r²SCAN-D4": -92.4, "LC-ωPBE-D3(BJ)": -70.6, "ωB97M-V in C-PCM": -93.1}, "energy_without_thermal_terms_by_ωB97M-V_kJ_per_mol": -171.8, "centre": "Si2", "centre's_charge": 1.98, "centre's_neighbours": [{"atoms": "Si2–Si5", "group": "SiH(Ge)(Si)(Si), which leaves", "length_ang": 4.214, "bond_order": 0, "charge": 0.05}, {"atoms": "Si2–O1", "group": "OH", "length_ang": 1.617, "bond_order": 0.8, "charge": -0.96, "hydrogen_bonds_accepted": 0}, {"atoms": "Si2–O3", "group": "OH", "length_ang": 1.622, "bond_order": 0.77, "charge": -0.94, "hydrogen_bonds_accepted": 0}, {"atoms": "Si2–O4", "group": "OH", "length_ang": 1.625, "bond_order": 0.77, "charge": -0.95, "hydrogen_bonds_accepted": 0}, {"atoms": "Si2–F9", "group": "F", "length_ang": 1.618, "bond_order": 0.6, "charge": -0.6, "hydrogen_bonds_accepted": 0}]}], "barrier": {"at_25_C_kJ_per_mol": {"ωB97M-V": 44.0, "PBE0-D3(BJ)": 50.8, "r²SCAN-D4": 39.7, "LC-ωPBE-D3(BJ)": 59.1, "ωB97M-V in C-PCM": 42.7}, "range_over_the_methods_kJ_per_mol": 19.4, "that_range_as_percent_of_ωB97M-V's_barrier": 44, "by_ωB97M-V_it_runs": "from the separate reactants to saddle 1", "its_parts_by_ωB97M-V_kJ_per_mol": {"energy_in_a_vacuum": -104.5, "the_continuum": 69.7, "zero_point_energy": 14.0, "thermal_enthalpy": -6.5, "minus_T_times_entropy": 71.3}, "the_same_rise_by_the_structures'_B3LYP-D4_kJ_per_mol": 58.5}, "rates": [{"celsius": 25, "barrier_by_ωB97M-V_kJ_per_mol": 44.0, "log10_of_the_rate_per_second_with_1_mol_per_L_of_etchant": {"ωB97M-V": 5.1, "PBE0-D3(BJ)": 3.9, "r²SCAN-D4": 5.8, "LC-ωPBE-D3(BJ)": 2.4, "ωB97M-V in C-PCM": 5.3}, "log10_of_the_dilute_rate_constant_from_the_separate_reactants_by_ωB97M-V_L_per_mol_s": 5.1}, {"celsius": 80, "barrier_by_ωB97M-V_kJ_per_mol": 56.6, "log10_of_the_rate_per_second_with_1_mol_per_L_of_etchant": {"ωB97M-V": 4.5, "PBE0-D3(BJ)": 3.5, "r²SCAN-D4": 5.1, "LC-ωPBE-D3(BJ)": 2.2, "ωB97M-V in C-PCM": 4.7}}], "net_reaction": {"about": "That bond's reaction with the neutral reagent, between separate molecules in the continuum with no explicit water, each at 1 mol/L but for water, which is pure. Against eight measured equilibria, ωB97M-V's net reactions are 28 kJ/mol (109%) too favourable for the four in which HF replaces a borate's OH, and 6 (47%) off on average for the rest. Against the NBS tables (Wagman et al., J. Phys. Chem. Ref. Data 11, Suppl. 2, 1982), ωB97M-V in SMD hydrates a lone HF 14 kJ/mol (43%) too weakly, and a water 4 kJ/mol (16%) too strongly, which by itself makes the side with HF too high.", "smiles": "F + O[Si](O)(O)[Si]([SiH3])([SiH3])[GeH3] >> O[Si](O)(O)F + [SiH3][SiH]([SiH3])[GeH3]", "free_energy_at_25_C_kJ_per_mol": {"ωB97M-V": -149.5, "PBE0-D3(BJ)": -128.3, "r²SCAN-D4": -146.7, "LC-ωPBE-D3(BJ)": -132.5, "CCSD(T)": -148.2, "ωB97M-V in C-PCM": -151.3}, "energy_without_thermal_terms_by_ωB97M-V_kJ_per_mol": -132.8}, "starts_in_the_search": 8863, "series": ["Si(OH)₃ bound to a larger piece of Si or SiGe, in which what changes is the group that leaves", "Si(OH)₃–Si(SiH₃)₂GeH₃ with each etchant"], "structures_ang": {"the separate cluster": ["O -0.072 -0.999 -2.744", "Si -0.601 0.188 -1.729", "O -2.232 0.014 -1.905", "O -0.088 1.682 -2.201", "Si 0.145 -0.071 0.465", "Si -0.817 1.595 1.802", "Si 2.479 0.127 0.483", "Ge -0.511 -2.241 1.233", "H 0.883 -1.128 -2.843", "H -2.814 0.622 -1.426", "H -0.296 1.999 -3.095", "H -0.419 1.421 3.224", "H -0.378 2.942 1.352", "H -2.300 1.531 1.718", "H 3.085 -0.851 -0.460", "H 2.890 1.495 0.069", "H 3.021 -0.135 1.843", "H -2.045 -2.389 1.180", "H 0.118 -3.336 0.347", "H -0.048 -2.464 2.687"], "the reactants' complex": ["O 1.888 -1.906 -0.260", "Si 0.403 -1.241 -0.461", "O -0.606 -2.528 -0.433", "O 0.402 -0.464 -1.920", "Si -0.068 0.286 1.259", "Si 0.980 -0.506 3.197", "Si 0.816 2.396 0.760", "Ge -2.415 0.489 1.673", "F -3.605 -0.153 -2.431", "F -1.626 0.980 -2.575", "O -3.240 -2.240 -0.821", "O 3.892 -0.094 -0.282", "O 2.666 1.039 -2.452", "H 2.661 -1.281 -0.223", "H -1.584 -2.399 -0.578", "H -0.389 0.095 -2.171", "H 0.682 0.354 4.374", "H 2.456 -0.534 3.010", "H 0.528 -1.889 3.512", "H 2.302 2.352 0.726", "H 0.412 3.392 1.790", "H 0.335 2.879 -0.562", "H -3.005 -0.859 2.135", "H -2.669 1.528 2.787", "H -3.174 0.946 0.411", "H -2.644 0.407 -2.503", "H -3.585 -3.018 -1.282", "H -3.410 -1.481 -1.432", "H 3.810 0.495 0.484", "H 3.537 0.428 -1.045", "H 2.431 1.976 -2.368", "H 1.820 0.550 -2.320"], "saddle 1": ["O 2.518 0.117 -2.485", "Si 1.525 0.543 -1.174", "O 0.671 1.759 -1.928", "O 2.729 1.046 -0.128", "Si 0.530 -1.550 -0.877", "Si 0.034 -1.974 1.369", "Si 1.862 -3.281 -1.721", "Ge -1.519 -1.589 -2.112", "F 0.271 0.966 0.494", "F -1.732 3.313 -1.133", "O 0.429 1.720 3.023", "O -2.188 2.555 3.063", "O -2.230 1.623 0.496", "H 3.011 0.845 -2.893", "H -0.023 2.213 -1.422", "H 2.388 1.347 0.727", "H 1.132 -1.516 2.262", "H -0.143 -3.435 1.610", "H -1.222 -1.305 1.798", "H 3.222 -3.263 -1.114", "H 1.268 -4.617 -1.435", "H 2.028 -3.173 -3.197", "H -2.458 -0.444 -1.678", "H -2.283 -2.919 -1.917", "H -1.250 -1.427 -3.625", "H -2.006 2.624 -0.414", "H 0.625 0.932 3.553", "H 0.432 1.403 2.085", "H -1.255 2.243 3.177", "H -2.711 2.019 3.678", "H -2.342 1.994 1.409", "H -1.313 1.232 0.510"], "intermediate 1": ["O -0.699 -0.461 2.556", "Si -0.882 -0.179 0.905", "O 0.232 1.215 1.068", "O -2.121 0.855 0.381", "Si 0.487 -1.314 -0.645", "Si -0.230 -0.900 -2.835", "Si 2.763 -0.779 -0.509", "Ge 0.291 -3.676 -0.317", "F -2.014 -1.533 0.804", "F -0.067 3.009 2.574", "O 0.834 2.636 -1.178", "O -1.846 2.631 -1.680", "O 0.233 1.163 4.608", "H -1.225 -1.210 2.869", "H 0.490 1.661 0.221", "H -2.952 0.383 0.221", "H -1.707 -1.059 -2.940", "H 0.394 -1.843 -3.804", "H 0.109 0.481 -3.275", "H 3.574 -1.661 -1.394", "H 3.267 -0.956 0.880", "H 3.035 0.627 -0.913", "H 1.401 -4.456 -1.061", "H -1.066 -4.208 -0.830", "H 0.397 -4.044 1.180", "H 0.050 2.168 1.880", "H 1.320 2.140 -1.853", "H -0.098 2.682 -1.508", "H -1.987 1.978 -0.951", "H -2.106 2.165 -2.489", "H 0.188 1.987 4.084", "H -0.067 0.497 3.950"], "saddle 2": ["O -1.290 -1.070 -1.034", "Si 0.305 -1.125 -1.502", "O 1.433 -1.696 -0.391", "O 0.754 -0.525 -2.992", "Si 0.774 1.409 -0.474", "Si -0.603 3.203 -1.106", "Si 2.896 2.250 -1.048", "Ge 0.881 1.631 1.923", "F 0.131 -2.663 -2.140", "F -3.196 -1.992 2.131", "O 0.463 -3.877 1.055", "O -2.089 -3.225 0.418", "O -2.589 0.395 0.864", "H -1.618 -0.382 -0.406", "H 1.791 -1.036 0.220", "H 0.921 0.426 -3.030", "H -0.604 3.379 -2.589", "H -2.025 2.993 -0.708", "H -0.197 4.521 -0.531", "H 3.079 2.328 -2.529", "H 3.989 1.367 -0.543", "H 3.189 3.616 -0.521", "H 1.513 2.959 2.419", "H 1.714 0.493 2.568", "H -0.517 1.560 2.598", "H -2.703 -2.571 1.401", "H 0.886 -3.124 0.580", "H 0.691 -3.746 1.988", "H -1.857 -2.506 -0.227", "H -1.201 -3.546 0.735", "H -2.073 0.945 1.475", "H -2.846 -0.389 1.396"], "intermediate 2": ["O -3.520 0.766 1.761", "Si -2.076 1.264 1.210", "O -1.956 1.441 -0.391", "O -0.909 0.307 1.837", "Si 1.768 0.348 -0.118", "Si 4.015 -0.322 -0.170", "Si 2.115 2.590 0.489", "Ge 1.466 0.726 -2.478", "F -1.923 2.752 1.799", "F -3.938 -1.904 1.509", "O -2.140 -0.783 -1.817", "O -1.634 -2.379 1.922", "O -0.325 -2.339 -0.444", "H -3.767 -0.182 1.670", "H -2.025 0.619 -0.961", "H -0.067 0.207 1.305", "H 4.181 -1.676 -0.785", "H 4.600 -0.439 1.202", "H 4.955 0.567 -0.923", "H 3.136 3.349 -0.301", "H 0.858 3.393 0.381", "H 2.546 2.722 1.915", "H 1.290 -0.598 -3.275", "H 2.618 1.477 -3.214", "H 0.190 1.554 -2.794", "H 0.194 -3.038 -0.872", "H -3.023 -1.170 -1.714", "H -1.524 -1.425 -1.389", "H -1.304 -1.476 2.138", "H -1.183 -2.564 1.058", "H 0.321 -1.621 -0.228", "H -2.937 -2.169 1.679"], "saddle 3": ["O 1.744 -2.629 -2.383", "Si 1.422 -1.057 -2.193", "O -0.125 -0.651 -2.381", "O 2.083 -0.614 -0.757", "Si -0.867 1.560 0.964", "Si -2.350 3.029 2.039", "Si -0.491 2.680 -1.069", "Ge 1.199 2.095 2.080", "F 2.226 -0.256 -3.336", "F -1.821 -2.183 -1.295", "O 1.266 -2.159 1.418", "O -0.264 -4.232 -1.727", "O -1.297 -1.498 1.050", "H -0.102 -4.688 -0.887", "H -0.840 -1.226 -1.959", "H 2.073 0.315 -0.476", "H -2.583 2.644 3.464", "H -3.697 3.039 1.392", "H -1.898 4.453 2.067", "H 0.793 2.257 -1.703", "H -0.399 4.165 -0.924", "H -1.562 2.436 -2.080", "H 1.487 3.611 2.268", "H 2.431 1.542 1.310", "H 1.291 1.476 3.501", "H -1.534 -1.800 0.102", "H 1.668 -1.605 0.713", "H 1.598 -1.790 2.251", "H 1.032 -3.293 -2.145", "H -0.939 -3.529 -1.519", "H -0.357 -1.805 1.221", "H -1.186 -0.287 0.994"], "the products' complex": ["O 0.152 -1.620 -2.923", "Si 0.532 -2.378 -1.546", "O -0.729 -2.593 -0.549", "O 1.834 -1.750 -0.803", "Si 0.117 0.542 1.463", "Si -1.390 2.220 2.098", "Si -0.335 -1.427 2.649", "Ge 2.356 1.230 1.946", "F 0.951 -3.886 -1.957", "F 0.336 0.882 -3.010", "O 2.604 0.622 -1.790", "O -2.703 -0.805 -0.581", "O -1.875 1.480 -1.799", "H 0.214 -0.608 -2.984", "H -3.452 -1.143 -1.093", "H 2.172 -0.863 -1.111", "H -1.279 2.483 3.558", "H -1.107 3.491 1.378", "H -2.792 1.822 1.805", "H 0.652 -2.492 2.342", "H -1.705 -1.940 2.391", "H -0.234 -1.119 4.103", "H 2.464 1.787 3.381", "H 3.337 0.046 1.815", "H 2.814 2.335 0.967", "H -1.466 -1.918 -0.558", "H 2.727 1.320 -1.129", "H 1.750 0.845 -2.258", "H -0.008 0.333 0.004", "H -2.425 0.029 -1.046", "H -2.489 1.791 -2.480", "H -1.022 1.283 -2.282"]}, "run_times": ["search by a learned potential (OrbMol-v2) plus a model of solvation (32 atoms): 722 s on 32 vCPUs (Intel Xeon).", "convergence of saddles, with the descents to their ends, by B3LYP-D4 in C-PCM water, in PySCF, 3 runs (32 atoms): 1,014 to 1,499 s each on 16 vCPUs (AMD EPYC).", "relaxation of the lowest candidates by B3LYP-D4 in C-PCM water, in PySCF, 4 runs (32 atoms): 591 to 1,181 s each on 16 vCPUs (AMD EPYC, Intel Xeon).", "vibrations by B3LYP-D4 in C-PCM water, in PySCF, 7 runs (32 atoms): 919 to 1,652 s each on 32 vCPUs (AMD EPYC, Intel Xeon).", "search by a learned potential (OrbMol-v2) plus a model of solvation, 3 runs (12 to 20 atoms): 148 to 333 s each on 16 vCPUs (AMD EPYC).", "relaxation of the lowest candidates by B3LYP-D4 in C-PCM water, in PySCF (20 atoms): 369 s on 8 vCPUs (Intel Xeon).", "vibrations by B3LYP-D4 in C-PCM water, in PySCF, 2 runs (14 to 20 atoms): 124 to 409 s each on 16 vCPUs (AMD EPYC).", "relaxation of the lowest candidates by B3LYP-D4 in C-PCM water, in PySCF, 4 runs (2 to 14 atoms): 12 to 144 s each on 4 vCPUs (AMD EPYC).", "vibrations by B3LYP-D4 in C-PCM water, in PySCF, 3 runs (2 to 12 atoms): 7 to 189 s each on 4 vCPUs (AMD EPYC).", "search by a learned potential (OrbMol-v2) plus a model of solvation, 2 runs (2 to 8 atoms): 11 to 142 s each on 4 vCPUs (AMD EPYC).", "def2-TZVPD single points in PySCF, in four functionals in SMD water, and in ωB97M-V also in C-PCM and a vacuum, 7 runs (32 atoms): 865 to 1,104 s each on 8 vCPUs (AMD EPYC).", "def2-TZVPD single points in PySCF, in four functionals in SMD water, and in ωB97M-V also in C-PCM and a vacuum, 5 runs (2 to 20 atoms): 11 to 470 s each on 4 vCPUs (AMD EPYC, Intel Xeon)."]}